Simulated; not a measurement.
{"formula": "LaMgNiGa2", "space_group": "Imm2", "property": "relaxed structure and formation energy", "method": {"name": "r²SCAN", "program": "dft", "known_error": "On alloys and other crystals with few anions or none in our tests, it missed measured formation enthalpies by 0.05 eV per atom and volumes by 1.5% on average. Its competing phases and elements may have used any of our builds. Put on one zero, their energies agreed within 0.13 meV per atom in nine of ten, but about one magnetic run in fifty ended in another state."}, "notes": ["A learned potential took the relaxation's first steps, and DFT finished it. No distortion of lower symmetry was looked for, except any that an order of spins or orbitals brings, so the crystal may be unstable against one.", "The hull is built from a list of measured and predicted phases of these elements, in the same method. Most of those were relaxed by a learned potential and then loosely by DFT, which in a few left the potential's cell as it was.", "In our tests the cohesive energies of 22 transition metals missed by 0.4 eV per atom on average, and a compound carries its elements' errors in proportion.", "The states at the Fermi level are averaged over about 0.1 eV.", "A label such as Ga1 counts that element's sites, in the structure's order.", "Our list of phases has no other structure of this formula, so none was compared."], "values": {"formation_energy_eV_per_atom": -0.499, "energy_above_hull_meV_per_atom": 71, "cohesive_energy_eV_per_atom": 3.69, "band_gap_eV": 0.0, "states_at_fermi_level_per_eV_per_atom": 0.56, "unenhanced_sommerfeld_coefficient_mJ_per_K2_per_mol_of_atoms": 1.31, "density_g_per_cm3": 6.07, "volume_Å3_per_atom": 19.78, "magnetic_order": "none", "dimensions_of_bonding": 3, "is_polar": true, "nearest_neighbours_Å": {"Ni–Ga": 2.36, "Mg–Ni": 2.54, "La–Ga": 3.21}, "neighbours": {"La": "8 Ga (4 at 3.21, 2 at 3.36 and 2 at 3.54 Å), 4 Ni at 3.28 Å and 4 Mg (2 at 3.42 and 2 at 3.48 Å)", "Mg": "2 Ni at 2.54 Å, 6 Ga (2 at 2.72 and 4 at 3.02 Å) and 4 La (2 at 3.42 and 2 at 3.48 Å) [distorted cuboctahedron]", "Ni": "3 Ga (1 at 2.36 and 2 at 2.52 Å), 2 Mg at 2.54 Å and 4 La at 3.28 Å", "Ga1": "1 Ni at 2.36 Å, 2 Mg at 2.72 Å, 2 Ga at 2.74 Å and 4 La at 3.21 Å", "Ga2": "2 Ni at 2.52 Å, 2 Ga at 2.74 Å, 4 Mg at 3.02 Å and 4 La (2 at 3.36 and 2 at 3.54 Å) [distorted cuboctahedron]"}, "lowest_mixture_of_other_formulas": [{"formula": "LaGa2", "space_group": "P6/mmm", "share_of_atoms": 0.4, "formation_energy_eV_per_atom": -0.819, "structure_is_from": "the Materials Project"}, {"formula": "Mg3Ni2Ga", "space_group": "Fd-3m", "share_of_atoms": 0.4, "formation_energy_eV_per_atom": -0.298}, {"formula": "LaNiGa", "space_group": "P2_1/c", "share_of_atoms": 0.2, "formation_energy_eV_per_atom": -0.615, "structure_is_from": "the Materials Project"}], "energy_above_that_mixture_meV_per_atom": 71}, "structure": {"cell": {"a": 4.253, "b": 4.295, "c": 10.83}, "sites": [["La", "2a", 0, 0, 0], ["Mg", "2b", 0, 0.5, 0.2458], ["Ni", "2a", 0, 0, 0.6174], ["Ga", "2a", 0, 0, 0.3997], ["Ga", "2b", 0, 0.5, 0.7399]], "relaxed_in": "r²SCAN", "before_relaxation": {"source": "a calculated one from the Alexandria database", "space_group": "Imm2", "cell": {"a": 4.267, "b": 4.301, "c": 10.976}, "sites": [["La", "2a", 0, 0, 0], ["Mg", "2b", 0, 0.5, 0.2467], ["Ni", "2a", 0, 0, 0.6178], ["Ga", "2a", 0, 0, 0.4013], ["Ga", "2b", 0, 0.5, 0.7404]]}}, "notes_on_the_results": {"notes": ["The formation energy is relative to double hcp La, hcp Mg, ferromagnetic fcc Ni and α-Ga.", "No lower state came from starting with parallel or opposed spins."]}, "run_times": {"relaxation_and_ground_state": ["The learned potential PET-OMat, first guess at the structure, which DFT may not use (5 atoms): 11 s on 4 vCPUs (AMD EPYC).", "r²SCAN single point, 9 runs: from 8 s (5 atoms, 432 k-points, light settings) to 31 s (5 atoms, 320 k-points, spin-polarised, light settings) on 4 vCPUs, summing to 2.4 min.", "r²SCAN single point, 3 runs (10 atoms, spin-polarised, light settings): from 10 s (216 k-points) to 17 s (256 k-points) on 16 vCPUs (AMD EPYC), summing to 42 s.", "r²SCAN relaxation (5 atoms, 392 k-points, 6 steps): 26 s on 4 vCPUs (AMD EPYC).", "r²SCAN single point with band energies (5 atoms, 480 k-points, bands at 331 k-points): 21 s on 4 vCPUs (AMD EPYC).", "Together these used 25 vCPU-minutes."]}}